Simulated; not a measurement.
{"formula": "CaMg5Ni2", "space_group": "Immm", "property": "electric field gradients and quadrupole couplings", "method": {"name": "r²SCAN", "program": "our DFT code", "known_error": "In our tests on 74 crystals, 83 quadrupole couplings of various elements lay typically 10% from the measured ones, and within 25% four times in five, though small ones can be far off."}, "notes": ["The gradients are for atoms at rest. Vzz is the tensor's principal value of largest size. A coupling is the size of eQVzz/h, for the isotope's tabulated quadrupole moment Q (Stone, IAEA, INDC(NDS)-0833, 2021). A site's number counts its element's sites in the structure's order.", "The gradient at Ni is less sure than the known error says. In our repeats of gradients over 0.3 × 10²¹ V/m² that passed our other checks, our DFT code's and VASP's sizes differed by over a quarter at 17 of 48 sites of Ni and 12 of 44 of Ir, against 4% of all others."], "caution": "Some of these results are doubtful; see the notes after them.", "values": {"sites": {"Ca": {"Vzz_1e21_V_per_m2": 2.78, "asymmetry": 0.07, "isotope": "43Ca", "quadrupole_coupling_size_MHz": 2.74, "highest_NQR_line_MHz": 0.587}, "Mg1": {"Vzz_1e21_V_per_m2": -2.29, "asymmetry": 0.29, "Vzz_axis": "along c (towards a neighbouring Ni)", "isotope": "25Mg", "quadrupole_coupling_size_MHz": 11.0, "highest_NQR_line_MHz": 3.25}, "Mg2": {"Vzz_1e21_V_per_m2": 1.18, "asymmetry": 0.67, "Vzz_axis": "along c", "isotope": "25Mg", "quadrupole_coupling_size_MHz": 5.69, "highest_NQR_line_MHz": 1.59}, "Ni": {"Vzz_1e21_V_per_m2": 0.53, "asymmetry": 0.3, "isotope": "61Ni", "quadrupole_coupling_size_MHz": 2.08, "highest_NQR_line_MHz": 1.06}}}, "structure": {"cell": {"a": 4.207, "b": 7.976, "c": 9.855}, "sites": [["Ca", "2a", 0, 0, 0], ["Mg", "2d", 0.5, 0, 0.5], ["Mg", "8l", 0, 0.1845, 0.3333], ["Ni", "4j", 0.5, 0, 0.2433]], "relaxed_in": "r²SCAN", "starting_structure": "a calculated one from the Alexandria database"}, "ground_state": {"method": "r²SCAN", "program": "our DFT code", "energy_above_hull_meV_per_atom": 96, "magnetic_order": "none"}, "notes_on_the_results": {"notes": ["At Ca and Ni, a coarser mesh of k-points may change the gradient by up to a quarter, or by 0.04 × 10²¹ V/m² where it is small."]}, "run_times": {"this_property": ["Our DFT code, r²SCAN single point with electric field gradients, 2 runs (8 atoms): 11 s (2,400 k-points) and 11 s (1,152 k-points) on 16 vCPUs (AMD EPYC)."]}}